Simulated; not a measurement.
{"formula": "C14H9CuNO5", "space_group": "P2_1", "property": "refractive index and optical absorption", "method": {"name": "r²SCAN+rVV10 by independent particles, moved to HSE06's gap, without excitons, local fields, phonons or spin–orbit coupling", "program": "dft", "known_error": "We have no test on magnets, and in our tests on 54 other crystals with direct gaps over 1.2 eV, it missed the refractive index measured below the gap by 3% on average."}, "notes": ["In a magnet one shift for all transitions is crude, and those within an ion's own shell, which colour many such crystals, are missing. Local fields would lower the index and the absorption most for light polarised perpendicular to its layers. In our tests on four layered semiconductors, that index less the one within the layers was 0.2 to 0.6 too high, so a large birefringence may be half the real one, and a small one many times too small or of the wrong sign.", "The onsets share the error of HSE06's gap. In our tests on nine magnetic oxides of copper, HSE06's gap was always wider than the measured one, by 1.4 eV on average.", "Coordinates of k are in the reciprocal axes of the conventional cell.", "The remaining notes are on the crystal's structure and ground state.", "r²SCAN binds monovalent Cu in oxides too weakly against divalent Cu and the metal, by about 0.1 eV for each Cu atom in our test against measurement. So it makes Cu₂O unstable against CuO and Cu, though the real one is stable.", "Without a U, the gap in r²SCAN+rVV10 of a compound with moments on an open d shell can be several times too narrow.", "r²SCAN+rVV10 can choose the wrong magnetic order, or give one to a crystal that really has none."], "caution": "The crystal's structure or ground state is in some doubt; see the notes after the results.", "structure": {"cell": {"a": 8.053, "b": 5.285, "c": 13.422, "beta": 98.33}, "sites": [["N", "2a", 0.0916, 0.0047, 0.2306], ["H", "2a", -0.0179, 0.7266, 0.3062], ["H", "2a", 0.0454, 0.5309, 0.0346], ["H", "2a", 0.0561, 0.2339, 0.4104], ["H", "2a", 0.1425, 0.5993, 0.7348], ["H", "2a", 0.1772, 0.9656, 0.8537], ["H", "2a", 0.1735, 0.3325, 0.5845], ["H", "2a", 0.1836, 0.6502, 0.2764], ["H", "2a", 0.3402, 0.5432, 0.4305], ["H", "2a", 0.4446, 0.6349, 0.6103], ["Cu", "2a", 0.4519, 0.4124, 0.8669], ["C", "2a", 0.047, 0.6523, 0.7801], ["C", "2a", 0.0657, 0.8495, 0.847], ["C", "2a", 0.0578, 0.3844, 0.0916], ["C", "2a", 0.1089, 0.7982, 0.3046], ["C", "2a", 0.1419, 0.1005, 0.4526], ["C", "2a", 0.188, 0.8775, 0.4085], ["C", "2a", 0.1965, 0.2281, 0.098], ["C", "2a", 0.2055, 0.1556, 0.5517], ["C", "2a", 0.2213, 0.0372, 0.1736], ["C", "2a", 0.3009, 0.7142, 0.4651], ["C", "2a", 0.312, 0.987, 0.6099], ["C", "2a", 0.3092, 0.2459, 0.0205], ["C", "2a", 0.3605, 0.7655, 0.5654], ["C", "2a", 0.3749, 0.0434, 0.7187], ["O", "2a", 0.263, 0.388, 0.9455], ["O", "2a", 0.3302, 0.2624, 0.7487], ["O", "2a", 0.3447, 0.8911, 0.1932], ["O", "2a", 0.4411, 0.1152, 0.0247], ["O", "2a", 0.4587, 0.8853, 0.772]], "relaxed_in": "r²SCAN+rVV10", "starting_structure": "a measured one from the Crystallography Open Database"}, "values": {"refractive_index_at_long_wavelengths": 1.81, "electronic_permittivity": 3.27, "refractive_index_at_589_nm": 1.85, "refractive_index_at_589_nm_by_polarisation": {"along b": 1.82, "along a": 1.83, "perpendicular to the ab plane": 1.91}, "birefringence_at_long_wavelengths": 0.069, "birefringence_at_589_nm": 0.084, "abbe_number": 24, "onset_of_direct_absorption_at_1_per_μm_eV": 3.86, "onset_above_band_gap_eV": 0.03, "onset_of_direct_absorption_at_10_per_μm_eV": 4.49, "direct_absorption_at_589_nm_per_μm": 0, "efficiency_of_an_ideal_solar_cell_0.5_μm_thick_by_direct_absorption_percent": 0.1}, "ground_state": {"method": "r²SCAN+rVV10", "program": "dft", "energy_above_hull_meV_per_atom": 222, "magnetic_order": "ferromagnetic", "kind_of_order_is_decided_in_this_method": false}, "notes_on_the_results": {"notes": ["Every transition is moved up by 1.54 eV, which makes the least direct gap 3.86 eV, as in HSE06. The band gap in HSE06 is 3.83 eV, and without phonons nothing is absorbed between the two.", "The transition across r²SCAN+rVV10's least direct gap, at a point near k = (0.49, 0.17, 0.01), is weak: its Kane energy 2|p|²/m is 0.02 eV, as a mean over polarisations. The first transition at that point whose mean Kane energy is 1 eV or more lies 2.19 eV higher.", "Some polarisation reaches 1 per μm at 3.86 eV, and at 3.95 eV all of them do, a spread of 0.10 eV. The first polarisation lies along b and the last at 24° from a, 90° apart.", "Up to 11 eV, the mean ε₂, smoothed by 0.1 eV, has peaks of 1.9 at 4.7 eV, 6.5 at 6.2 eV, 4.7 at 6.7 eV and 2.1 at 8.1 eV.", "The remaining notes are on the crystal's structure and ground state.", "The magnetic order is undecided, since the lowest states are too close to rank with confidence."]}, "run_times": {"this_property": ["HSE06 single point with band energies (60 atoms, 18 k-points, bands at 8 k-points, spin-polarised): 83 s on 32 vCPUs (AMD EPYC).", "r²SCAN+rVV10 single point with independent-particle optics (60 atoms, 72 k-points, 260 bands, k·p interpolation between the k-points, spin-polarised): 3.2 min on 16 vCPUs (AMD EPYC).", "r²SCAN+rVV10 single point with independent-particle optics (60 atoms, 72 k-points, 1 k-point for the optics, 77 empty bands, spin-polarised): 2.5 min on 16 vCPUs (AMD EPYC).", "Together these used 2.3 vCPU-hours."]}}